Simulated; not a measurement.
{"formula": "BaPtP2", "space_group": "P2/m", "property": "orbital make-up of the electronic states", "method": {"name": "r²SCAN, with Löwdin's projections of the states", "program": "our DFT code", "known_error": "In our tests on 61 crystals, our DFT code and VASP agreed within 0.05 eV on a centre and 1 point on a share nine times in ten, but another choice of orbitals often changes a share by 10 to 60% of itself, and typically moves a centre by 0.1 eV, or by 0.3 for an early metal's d and 0.7 for a metal's p."}, "notes": ["Our DFT code projects the states on free atoms' orbitals, made orthogonal by Löwdin's method, and our own script averages over energy, so counts and shares are approximate.", "A shell's centre is the mean energy of the middle 80% of its filled states, over all its element's atoms, and its marks are the means around their 10% and 90% points. Its count includes its share of the bonds, so a formally empty shell has one too.", "Energies are from the Fermi level, and states are counted down to −12 eV, or −17 for Ba 5p and P 3p. A shell may have gaps between its marks, so its centre is a mean and needn't be a level. Weight in a distant band can pull a mark far out, and the centre too.", "Densities of states are of both spins, and are converged to about 5%, except beside narrow peaks and in dips. Those at the Fermi level are averaged over about 0.1 eV, so beside a steep edge they take in its tail.", "The rest of the states lies in shells that aren't named, such as most elements' outer s, or in no orbital, as between the atoms. Most metals' empty p shells aren't projected on, so their neighbours' counts and shares take in part of that weight.", "The empty d shell of Ba is projected on for the shares, and not for the counts.", "The d shell of Ba is wide enough to take in part of the neighbours' states, so its weight at the Fermi level can be too high.", "These states are calculated without spin–orbit coupling, which would split Ba 5p and Pt 5d."], "values": {"filled_shells": {"Ba 5p": {"electrons_per_atom": 6.0, "centre_eV": -14.01, "lower_mark_eV": -14.6, "upper_mark_eV": -12.8}, "Pt 5d": {"electrons_per_atom": 8.9, "centre_eV": -4.13, "lower_mark_eV": -6.3, "upper_mark_eV": -2.5}, "P 3p": {"electrons_per_atom": 3.9, "centre_eV": -4.04, "lower_mark_eV": -8.4, "upper_mark_eV": -1.2}}, "states_at_the_fermi_level_per_eV_per_atom": 0.091, "mean_states_per_eV_per_atom_in_ranges_from_the_fermi_level": {"−1.5 to 0 eV": 0.31, "−0.3 to 0 eV": 0.056, "0 to 0.3 eV": 0.11, "0 to 1.5 eV": 0.31}, "shares_at_the_fermi_level_percent": {"P 3p": 35, "Ba 5d": 32, "Pt 5d": 9, "the rest": 24}, "states_at_the_fermi_level_per_eV_per_atom_of_its_element": {"Ba 5d": 0.12, "Pt 5d": 0.032, "P 3p": 0.064}}, "structure": {"cell": {"a": 4.583, "b": 3.919, "c": 5.282, "beta": 98.8}, "sites": [["Ba", "1a", 0, 0, 0], ["Pt", "1g", 0.5, 0, 0.5], ["P", "2n", 0.2359, 0.5, 0.5998]], "relaxed_in": "r²SCAN", "starting_structure": "a calculated one from the Alexandria database"}, "ground_state": {"method": "r²SCAN", "program": "our DFT code", "energy_above_hull_meV_per_atom": 47, "magnetic_order": "none"}, "notes_on_the_results": {"notes": ["Within 1.5 eV of the Fermi level the density of states, per eV and atom and averaged over about 0.1 eV, is highest (0.62) at −1.00 eV. It stays above half of that from −1.53 to −0.73 eV, which reaches beyond those 1.5 eV. Within 1.5 eV of the Fermi level it is lowest (0.047) at −0.20 eV."]}, "run_times": {"this_property": ["Our DFT code, r²SCAN single point with density of states, 2 runs (4 atoms, 504 k-points, 3,315-point k-mesh for the density of states): 14 s each on 16 vCPUs (AMD EPYC).", "Of these, the runs added for the analysis of the shells (methods run: r²SCAN) used 3.7 vCPU-minutes.", "Of these, the runs added for the analysis of the Fermi level (methods run: r²SCAN) used 3.7 vCPU-minutes.", "A calculation may also rest on runs that weren't added for it."]}}